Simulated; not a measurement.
{"formula": "Pb2ZnTeO6", "space_group": "C2/m", "property": "orbital make-up of the electronic states", "method": {"name": "r²SCAN, with Löwdin's projections of the states", "program": "our DFT code", "known_error": "In our tests on 61 crystals, our DFT code and VASP agreed within 0.05 eV on a centre and 1 point on a share nine times in ten, but another choice of orbitals often changes a share by 10 to 60% of itself, and typically moves a centre by 0.1 eV, or by 0.3 for an early metal's d and 0.7 for a metal's p."}, "notes": ["Our DFT code projects the states on free atoms' orbitals, made orthogonal by Löwdin's method, and our own script averages over energy, so counts and shares are approximate.", "A shell's centre is the mean energy of the middle 80% of its filled states, over all its element's atoms, and its marks are the means around their 10% and 90% points. Its count includes its share of the bonds, so a formally empty shell has one too.", "What a shell has below the lowest energy that is counted, as in the 2s bands of N, O and F, is left out, so its count can be short.", "In our tests against measurement (in arXiv:1505.05245 and arXiv:2007.11150), r²SCAN put the d states of Zn and Cd 1.6 to 3.2 eV too high.", "Energies are from the valence-band top, and states are counted down to −12 eV, or −17 for Pb 6s, Zn 3d and Te 5s. A shell may have gaps between its marks, so its centre is a mean and needn't be a level. Weight in a distant band can pull a mark far out, and the centre too.", "The shares of the highest filled and the lowest empty state are means over any states that are degenerate with them. Those within 0.3 eV can differ, since a flatter band nearby can outweigh that state.", "The rest of the states lies in shells that aren't named, such as most elements' outer s, or in no orbital, as between the atoms. Most metals' empty p shells aren't projected on, so their neighbours' counts and shares take in part of that weight.", "These states are calculated without spin–orbit coupling, which would split Pb 6p and Te 5p.", "The remaining notes are on the crystal's structure and ground state.", "The gap of an oxide of Zn, Cd, In or tetravalent Sn in r²SCAN is often half the real one."], "values": {"filled_shells": {"Pb 6s": {"electrons_per_atom": 1.9, "centre_eV": -5.37, "lower_mark_eV": -7.2, "upper_mark_eV": -0.4}, "Pb 6p": {"electrons_per_atom": 0.9, "centre_eV": -3.16, "lower_mark_eV": -5.6, "upper_mark_eV": -1.4}, "Zn 3d": {"electrons_per_atom": 9.9, "centre_eV": -4.72, "lower_mark_eV": -5.9, "upper_mark_eV": -2.8}, "Te 5s": {"electrons_per_atom": 0.7, "centre_eV": -9.78, "lower_mark_eV": -10.2, "upper_mark_eV": -7.2}, "Te 5p": {"electrons_per_atom": 1.2, "centre_eV": -5.72, "lower_mark_eV": -6.8, "upper_mark_eV": -3.1}, "O 2p": {"electrons_per_atom": 5.1, "centre_eV": -2.53, "lower_mark_eV": -6.4, "upper_mark_eV": -0.6}}, "shares_within_0.3_eV_of_the_valence_band_top_percent": {"O 2p": 76, "Pb 6s": 20, "Zn 3d": 1, "Pb 6p": 1, "the rest": 2}, "shares_within_0.3_eV_of_the_conduction_band_bottom_percent": {"O 2p": 33, "Te 5s": 27, "Pb 6s": 3, "the rest": 37}, "shares_of_the_highest_filled_state_percent": {"O 2p": 77, "Pb 6s": 20, "Zn 3d": 1, "the rest": 1}, "shares_of_the_lowest_empty_state_percent": {"O 2p": 33, "Te 5s": 26, "Pb 6s": 3, "the rest": 37}}, "structure": {"cell": {"a": 9.759, "b": 5.665, "c": 5.73, "beta": 125.59}, "sites": [["Pb", "4i", 0.2486, 0, 0.7413], ["Zn", "2a", 0, 0, 0], ["Te", "2d", 0, 0.5, 0.5], ["O", "4i", 0.26, 0, 0.2072], ["O", "8j", 0.0306, 0.2588, 0.2945]], "relaxed_in": "r²SCAN", "starting_structure": "a calculated one from the Open Quantum Materials Database"}, "ground_state": {"method": "r²SCAN", "program": "our DFT code", "energy_above_hull_meV_per_atom": 33, "magnetic_order": "none"}, "run_times": {"this_property": ["Our DFT code, r²SCAN single point with density of states (10 atoms, 6×6×6 k-mesh, 14×14×14 k-mesh for the density of states): 29 s on 16 vCPUs (Intel Xeon)."]}}